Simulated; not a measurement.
{"material": "amorphous Ga₂O₃", "defect": "N in place of O", "method": "These results are calculated by density functional theory, in the hybrid HSE06 unless a key names another functional. The film is modelled by 6 periodic cells, with no surface, which were chosen from 8 for a low energy and a wide gap. First the learned potential PET-MAD-S 1.6 quenched them from the melt at about 50 K/ps, with springs to keep hot anions from pairing. r²SCAN then aged each by keeping whichever of over 100 local disturbances lowered it, and r²SCAN+rVV10 relaxed it to zero stress. Plain r²SCAN then relaxed its atoms once more. Each site is a random O atom of a cell. The film only relaxes about the defect, and isn't melted or annealed with it, so an impurity that was there during growth may be bonded otherwise. Our plane-wave PAW DFT code relaxed each charge at fixed volume and spin, first in r²SCAN (500 eV) from distorted starts and from the neighbouring charges' structures, and then in HSE06 (450 eV) from the best of those, at the k-point (¼, ¼, ¼), with Γ too for the band edges. Spin–orbit coupling and zero-point motion are left out. Charged cells have Kumagai and Oba's correction, and vertical levels that of Gake et al., both in our own code, with the film's dielectric constants from perturbation theory in r²SCAN, at Γ in one to three of its cells.", "known_error": "In our tests, mostly on vacancies, H and main-group guests in oxides and nitrides, a site's thermodynamic level in HSE06 moved by 0.05 eV in VASP at the same structures (root mean square), by 0.2 in a cell four times as large, and by 0.2 with 60% more starts, which moved a mean of six sites by 0.1. Most hardly moved, and a few by 1 eV or more. Those starts moved HSE06's vertical levels by 0.4 eV, and formation energies in both HSE06 and r²SCAN by 0.2, apart from two sites in Si₃N₄. Where we compared them, HSE06's gaps of such cells lay from about 1.5 eV under measured ones (SiO₂ and AlN) to about 1 over (Nb₂O₅), so whether a level near an edge is in a real film's gap isn't settled.", "check_against_measurements": "In HSE06, eleven vertical levels in amorphous oxides were 0.9 eV from measured absorption, photoemission and detrapping energies (root mean square), which misses our bar of 0.6, though an absorption also has the attraction that these leave out. The error in a change was 1.2 eV, against 2.1 for predicting none. HSE06's thermodynamic levels in two silicate glasses failed against redox potentials in melts: under 80% of pairs were in order, and changes were worse than predicting none. A melt compensates each charge and these cells don't, and the errors follow the defect's charge, by about 1 eV for each unit.", "definitions": "A level is the Fermi level at which two relaxed charges are equal in energy, whatever barrier lies between them. A vertical level keeps the atoms of its first charge, and has no attraction between electron and hole. Each method's edges are its own highest filled and lowest empty levels of the same cell with nothing added. They can be tail states, and they and the film's own traps can lie on the miscoordinated atoms that a fast quench leaves. U is the level at which a charge gains an electron less that at which it loses one. It is given only at sites where every carrier is on or beside the defect, so its mean needn't be the difference of the mean levels. A carrier counts as spread if under about half of it lies in a sphere of 15 atoms' volume. So small a cell can't hold a shallow, hydrogen-like state. A state with no unpaired electron is spin-restricted. Each method has its own state of each charge, which is the lowest that it found, except that one with a spread carrier has to be 0.7 eV lower to count, and one with a carrier trapped elsewhere 0.5 eV. Charges that weren't tried can be lower, as the film itself can trap further carriers. A bond is any contact within 0.45 Å of the covalent radii's sum that no third atom bridges at over 80°. Formation energies have the Fermi level at the method's own valence edge, and exchange atoms with N₂ molecules and O₂ molecules. They leave out what the glass itself gained, where undoing the defect shows a gain. An atom's spin or share is that in its Voronoi cell.", "charges_tried": ["+1", "0", "−1"], "site": "5 of 6", "place_angstrom": [7.96, 3.42, 1.56], "bonds_of_the_O_that_was_there_in_r2scan": "Ga at 1.86, Ga at 1.87, Ga at 1.95 Å", "the_host_cells_atoms_by_number_of_bonds_in_r2scan": {"Ga": {"4": 17, "5": 22, "6": 3}, "O": {"2": 1, "3": 54, "4": 8}}, "structure_before_relaxing_made_from_the_r2scan_host": {"lattice_angstrom": [[10.882, 0.037, -0.084], [0.038, 10.499, -0.013], [-0.081, -0.012, 10.532]], "positions_angstrom": {"Ga1": [6.39, 2.27, 8.42], "Ga2": [7.03, 3.82, 4.78], "Ga3": [2.25, 4.35, 4.91], "Ga4": [0.13, 8.71, 8.74], "Ga5": [3.5, 2.39, 10.21], "Ga6": [4.71, 9.32, 2.86], "Ga7": [4.74, 5.57, 3.38], "Ga8": [6.81, 8.85, 5.44], "Ga9": [7.49, 9.39, 2.06], "Ga10": [9.65, 9.71, 4.56], "Ga11": [5.75, 0.45, 0.28], "Ga12": [3.3, 2.16, 6.96], "Ga13": [8.71, 1.4, 6.09], "Ga14": [9.72, 4.22, 1.78], "Ga15": [6.18, 3.78, 1.15], "Ga16": [8.01, 6.52, 3.33], "Ga17": [10.08, 4.19, 5.67], "Ga18": [5.25, 7.58, 8.38], "Ga19": [0.63, 6.13, 3.08], "Ga20": [3.73, 9.44, 6.24], "Ga21": [4.33, 2.37, 3.46], "Ga22": [3.18, 7.29, 1.44], "Ga23": [5.77, 1.2, 5.47], "Ga24": [9.52, 2.74, 8.77], "Ga25": [3.07, 5.84, 9.56], "Ga26": [6.02, 7.25, 0.77], "Ga27": [4.87, 4.76, 6.8], "Ga28": [2.9, 10.19, 8.76], "Ga29": [0.58, 1.2, -0.06], "Ga30": [8.49, 0.08, 9.2], "Ga31": [8.65, 1.69, 1.49], "Ga32": [2.4, 0.4, 1.94], "Ga33": [0.32, 1.85, 3.88], "Ga34": [8.45, 7.88, 9.49], "Ga35": [7.88, 5.08, 9.71], "Ga36": [0.38, 5.89, -0.16], "Ga37": [10.35, 8.97, 1.28], "Ga38": [7.83, 6.4, 6.58], "Ga39": [0.29, 7.05, 6.09], "Ga40": [1.63, 9.01, 3.83], "Ga41": [1.24, 3.59, 8.26], "Ga42": [2.48, 4.13, 1.76], "O43": [3.3, 8.77, 4.62], "O44": [4.2, 0.75, 2.54], "O45": [6.68, 0.57, 9.2], "O46": [1.09, 10.23, 9.18], "O47": [3.31, 4.25, 0.1], "O48": [1.93, 6.86, 0.17], "O49": [5.47, 10.03, 6.07], "O50": [6.59, 7.87, 9.62], "O51": [7.78, 3.4, 8.97], "O52": [6.71, 4.86, 6.34], "O53": [6.95, 1.89, 6.66], "O54": [4.81, 3.92, 2.36], "O55": [4.06, 1.87, 5.28], "O56": [8.02, 7.46, 4.92], "O57": [10.19, 2.4, 2.28], "O58": [9.59, 5.05, 0.06], "O59": [0.23, 2.86, 9.76], "O60": [0.67, 10.34, 1.18], "O61": [6.36, 7.61, 6.83], "O62": [9.43, 1.32, -0.16], "O63": [10.18, 0.94, 4.99], "O64": [4.86, 3.08, 7.71], "O65": [0.5, 3.53, 4.64], "O66": [2.97, 9.03, 2.12], "O67": [3.84, 8.72, 7.99], "O68": [7.64, 7.46, 1.82], "O69": [0.21, 8.63, 5.06], "O70": [11.5, 7.93, 2.47], "O71": [10.33, 7.66, 10.18], "O72": [4.34, 5.92, 8.11], "O73": [3.88, 0.43, 10.1], "O74": [8.68, 3.15, 5.12], "O75": [9.2, 9.07, 8.25], "O76": [1.01, 7.71, 7.57], "O77": [4.12, 4.98, 5.07], "O78": [0.69, 4.83, 1.65], "O79": [2.37, 3.75, 6.66], "O80": [9.24, 1.18, 7.84], "O81": [6.21, 2.33, 4.04], "O82": [9.22, -0.9, 2.78], "O83": [6.7, 5.23, 3.6], "O84": [2.81, 5.82, 2.65], "O85": [6.5, 5.37, 0.25], "O86": [10.45, 3.56, 7.34], "O87": [1.27, 6.02, 4.84], "O88": [5.7, 9.27, 1.15], "O89": [4.94, 7.18, 2.47], "O90": [2.6, 3.2, 3.38], "O91": [2.5, 2.25, 8.68], "O92": [1.51, 0.41, 3.61], "O93": [8.66, 9.34, 0.27], "O94": [6.35, 9.35, 3.68], "O95": [9.68, 5.94, 6.08], "O96": [2.8, 0.35, 7.02], "O97": [7.14, 0.73, 1.64], "O98": [4.34, 7.11, -0.1], "O99": [8.36, 6.29, 8.43], "O100": [9.62, 5.59, 3.08], "O101": [5.41, 2.44, 10.53], "O102": [2.17, 1.97, 0.94], "O103": [1.34, 5.28, 8.9], "O104": [8.18, 10.11, 5.59], "N105": [7.96, 3.42, 1.56]}}, "gap_in_hse06_ev": 3.75, "gap_in_r2scan_ev": 2.52, "levels": [{"charges": "+1/0", "above_valence_edge_in_hse06_ev": 1.21, "below_conduction_edge_in_hse06_ev": 2.54, "above_valence_edge_in_r2scan_ev": 0.07}, {"charges": "0/−1", "above_valence_edge_in_hse06_ev": 1.69, "below_conduction_edge_in_hse06_ev": 2.06, "above_valence_edge_in_r2scan_ev": 0.88}], "vertical_levels": [{"from_charge": "0", "to_charge": "−1", "above_valence_edge_in_hse06_ev": 3.34, "below_conduction_edge_in_hse06_ev": 0.41}], "u_by_charge_in_hse06_ev": {"0": 0.48}, "states_in_hse06": [{"charge": "+1", "unpaired_electrons": 0, "carriers": "on or beside the defect", "lowest_of_the_charges_tried_at_fermi_levels": "below 1.21 eV", "formation_energy_in_hse06_ev": 3.53, "formation_energy_in_r2scan_ev": 4.57, "correction_included_in_hse06_ev": 0.09, "bonds_of_the_added_N": "O at 1.48, Ga at 1.90, Ga at 2.00, Ga at 2.00 Å", "new_bonds_between_anions": ["O85–N105 at 1.48 Å"], "other_minima": [{"uncorrected_energy_over_this_in_hse06_ev": 0.18, "unpaired_electrons": 2}], "unpaired_electrons_tried_in_either_method": [0, 2], "starts": {"HSE06": 2, "r²SCAN": 11}, "largest_force_ev_per_angstrom": 0.032, "relaxed_positions_of_atoms_that_moved_over_0.15_angstrom": {"Ga1": [6.56, 2.21, 8.02], "Ga6": [4.66, 9.34, 3.01], "Ga9": [7.55, 9.56, 2.02], "Ga12": [3.45, 2.09, 6.95], "Ga13": [8.72, 1.42, 5.9], "Ga15": [6.16, 3.09, 1.9], "Ga21": [4.05, 2.38, 3.53], "Ga23": [5.86, 0.91, 4.98], "Ga24": [9.65, 2.63, 8.59], "Ga26": [5.94, 7.51, 0.96], "Ga31": [8.69, 1.92, 1.16], "Ga33": [0.32, 1.96, 3.76], "Ga35": [8.07, 4.9, 9.59], "Ga42": [2.56, 4.27, 1.84], "O49": [5.54, 10.03, 6.2], "O50": [6.52, 7.78, 9.73], "O51": [7.91, 3.32, 8.69], "O53": [6.9, 1.9, 6.21], "O54": [4.61, 3.95, 2.51], "O55": [4.22, 1.81, 5.25], "O57": [10.14, 2.53, 2.18], "O58": [9.77, 4.95, -0.07], "O59": [0.31, 2.74, 9.62], "O62": [9.48, 1.28, -0.35], "O63": [10.13, 0.99, 4.79], "O78": [0.74, 4.98, 1.7], "O80": [9.13, 1.14, 7.67], "O81": [6.22, 2.4, 3.74], "O85": [7.13, 4.7, 0.56], "O88": [5.75, 9.41, 1.25], "O89": [5.02, 7.38, 2.76], "O90": [2.39, 3.21, 3.39], "O91": [2.66, 2.25, 8.68], "O94": [6.32, 9.81, 3.81], "O97": [7.27, 0.9, 1.56], "O98": [4.42, 6.83, 0.24], "O101": [5.26, 2.3, 10.95], "N105": [7.88, 3.74, 1.41]}}, {"charge": "0", "unpaired_electrons": 1, "carriers": "on or beside the defect", "lowest_of_the_charges_tried_at_fermi_levels": "above 1.21 eV and below 1.69 eV", "formation_energy_in_hse06_ev": 4.74, "formation_energy_in_r2scan_ev": 4.65, "bonds_of_the_added_N": "Ga at 1.90, Ga at 1.92, Ga at 1.97 Å", "atoms_with_most_spin": [{"atom": "N105", "spin": 0.89}], "unpaired_electrons_tried_in_either_method": [1], "starts": {"HSE06": 1, "r²SCAN": 19}, "largest_force_ev_per_angstrom": 0.046, "relaxed_positions_of_atoms_that_moved_over_0.15_angstrom": {"O43": [3.16, 8.66, 4.72]}}, {"charge": "−1", "unpaired_electrons": 0, "lowest_of_the_charges_tried_at_fermi_levels": "above 1.69 eV", "formation_energy_in_hse06_ev": 6.43, "formation_energy_in_r2scan_ev": 5.53, "correction_included_in_hse06_ev": 0.13, "bonds_of_the_added_N": "Ga at 1.91, Ga at 1.92, Ga at 1.94, Ga at 1.96 Å", "unpaired_electrons_tried_in_either_method": [0], "starts": {"HSE06": 1, "r²SCAN": 7}, "largest_force_ev_per_angstrom": 0.043, "relaxed_positions_of_atoms_that_moved_over_0.15_angstrom": {"Ga2": [7.39, 3.52, 3.77], "O52": [6.8, 4.92, 6.66], "O81": [6.2, 2.13, 3.93], "O83": [6.73, 5.27, 3.76], "N105": [7.91, 3.43, 1.9]}}]}